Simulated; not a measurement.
{"formula": "CaNi2(PO4)2", "space_group": "R-3", "property": "magnetic ground state among collinear orders", "method": {"name": "r²SCAN+U (U = 2.4 eV on Ni)", "program": "dft", "known_error": "On oxides and halides with a U in our tests, it told rightly whether a magnet has a net moment or is an antiferromagnet in 158 of 184, missed measured ordered moments by 0.3 μB on average, and gave an order to 10 of 11 that really have none. Its competing phases and elements may have used any of our builds. Put on one zero, their energies agreed within 0.13 meV per atom in nine of ten, but about one magnetic run in fifty ended in another state."}, "notes": ["The moments are spins alone, and a site's is that within a sphere whose radius is about 0.4 of its atom's shortest bond.", "In our tests on oxides of divalent Mn or Ni, the gap in r²SCAN with a U was mostly too narrow, by up to 1.8 eV."], "caution": "Some of these results are doubtful; see the notes after them.", "values": {"magnetic_order": "antiferromagnetic", "kind_of_order_is_decided_in_this_method": true, "net_moment_μB_per_formula_unit": 0.0, "site_moments_μB": {"Ni": [1.72, -1.72]}, "list_of_orders": [{"order": "the ground state's order (spins opposed in all of the Ni–Ni pairs at 2.75 Å and all at 7.24 Å)", "energy_meV_per_magnetic_atom": -5.8}, {"order": "spins opposed in all of the Ni–Ni pairs at 2.75 Å and none at 7.24 Å", "energy_meV_per_magnetic_atom": -5.8}, {"order": "spins opposed in 1/3 of the Ni–Ni pairs at 2.75 Å and none at 7.24 Å", "energy_meV_per_magnetic_atom": -5.4}, {"order": "spins opposed in 1/3 of the Ni–Ni pairs at 2.75 Å and all at 7.24 Å", "energy_meV_per_magnetic_atom": -5.4}, {"order": "parallel spins", "energy_meV_per_magnetic_atom": 0}]}, "structure": {"cell": {"a": 4.758, "c": 21.163}, "sites": [["Ca", "3a", 0, 0, 0], ["Ni", "6c", 0, 0, 0.1711], ["P", "6c", 0, 0, 0.4179], ["O", "6c", 0, 0, 0.3469], ["O", "18f", 0.0155, 0.3664, 0.2245]], "relaxed_in": "r²SCAN+U (U = 2.4 eV on Ni)", "starting_structure": "a calculated one from the Open Quantum Materials Database"}, "ground_state": {"method": "r²SCAN+U", "program": "dft", "energy_above_hull_meV_per_atom": 42}, "notes_on_the_results": {"notes": ["By their coarse meshes of k-points, the list's energies can be several meV off.", "Another structure of this formula, one from the Materials Project in space group C2/c, lies 29 meV per atom below the crystal.", "Spins are opposed in all of the Ni–Ni pairs at 2.75 Å. The spins form alternating (101) layers, 1.4 to 2.7 Å apart.", "This is the lowest state found from nine collinear starts. The list's distances and energies, per Ni, are from rougher runs with fewer k-points, on the structure relaxed from parallel spins. With the full k-points, and relaxed only where that promised a gain, this state lies 5.8 meV per Ni below parallel spins. Relaxing this order promised next to no gain, so its structure is the one to which the parallel start relaxed. In rougher runs, whose k-points may differ, another magnetic order lies only 0.4 meV per Ni above the one that is given, and has a gap in r²SCAN+U that is about 0.3 eV narrower. The list leaves out further states, from −0.3 up."]}}